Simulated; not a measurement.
{"material": "amorphous Be₀.₉Si₀.₁O₁.₁ on 4H-SiC", "family": "amorphous insulators on GaN and silicon carbide", "design": {"channel": "4H-SiC", "host": "Be", "guest": "Si", "share": 0.1, "nitrogen": 0}, "what": "one periodic stack of amorphous Be₀.₉Si₀.₁O₁.₁ and 4H-SiC(0001), with two interfaces", "formula": "Be59C120H24O83Si126", "method": "Quenched from the melt with the learned potential PET-MAD, and partly relaxed in r²SCAN with the channel's inner planes held. The barriers use this stack's line-up, HSE06 edges for the channel, and dielectric-dependent PBE0 edges for the vibrating glass. The channel is two mirrored halves, whose backs are capped with hydrogen and face each other across a gap.", "check_against_measurements": {"summary": "Barriers for holes were compared with 18 photoemission values from three groups, mostly of simple oxides on GaN. A change of insulator within one group's values was 0.63 eV off, against 1.03 eV for predicting no change, but among the metal oxides alone it was hardly better than predicting no change. Barriers for electrons failed the same check (1.6 eV off, no better than no change), and oxynitrides, the interface's own dipole and the other properties are unchecked.", "properties": {"barrier for holes": {"bar": "missed, with an error in a change of 0.63 eV, where 0.5 was allowed and predicting no change gives 1.03", "least_change_taken_as_resolved": "0.65 eV"}}, "failed": {"barrier for electrons": "an error in a change of 1.63 eV, against a bar of 0.50 and 1.60 for predicting no change"}}, "known_limit": "Against 12 measured cases on GaN and SiC, ten of this method's conduction edges were within about 0.8 eV, as often high as low. MgO's was about 3 eV too low, and that of an oxide of Al and Ti 1.5 eV too high. So a change in the barrier for electrons between insulators was no better than predicting none.", "caveats": ["By our own rule, a cell is partly crystallised if its cations' strongest Bragg peak is over half a perfect crystal's. Glassy ones have 0.15 to 0.4 of it, and some lie between.", "The hybrid's gaps of these glasses can miss those of real films by about 2 eV either way. Silica's is 9.9 eV against a measured 8.9 (Afanas'ev and Stesmans, 2000), and MgO's barriers on GaN are 2.3 eV for holes and 0.1 for electrons, against a measured 1.2 and 2.8 (Supardan and colleagues, 2019)."], "quench_ps": 14.7, "partly_crystallised": false, "strongest_bragg_peak_of_the_cations": 0.186, "barriers_ev": {"electrons": 2.726, "holes": 2.621}, "r2scan_gap_at_one_k_point_ev": 2.758, "largest_force_left_ev_angstrom": 0.095, "structure_from_learned_potential": {"lattice_angstrom": [[9.228, 5.328, 0.0], [-9.228, 5.328, 0.0], [0.0, 0.0, 43.839]], "sites_fractional": [["Si", 0.0029, 0.502, 0.6265], ["Si", 0.1595, 0.828, 0.624], ["Si", 0.9967, 0.0074, 0.6255], ["Si", 0.1695, 0.3388, 0.6254], ["Si", 0.3337, 0.667, 0.6231], ["Si", 0.3273, 0.1705, 0.6252], ["Si", 0.5008, 0.4965, 0.6258], ["Si", 0.6725, 0.8386, 0.6265], ["Si", 0.4952, 0.9957, 0.6238], ["Si", 0.6615, 0.325, 0.6245], ["Si", 0.8287, 0.659, 0.6262], ["Si", 0.8246, 0.1652, 0.6249], ["C", 0.1656, 0.6658, 0.6095], ["C", 0.3275, 0.9997, 0.612], ["C", 0.1633, 0.1694, 0.6103], ["C", 0.3363, 0.5008, 0.6104], ["C", 0.5021, 0.8326, 0.6107], ["C", 0.4978, 0.3307, 0.6105], ["C", 0.6658, 0.6662, 0.6127], ["C", 0.8322, 0.0029, 0.6103], ["C", 0.6608, 0.1628, 0.6095], ["C", 0.8322, 0.4953, 0.6114], ["C", 0.9934, 0.8333, 0.6122], ["C", 0.9984, 0.3333, 0.6126], ["Si", 0.166, 0.6662, 0.5671], ["Si", 0.3322, 0.0003, 0.5679], ["Si", 0.1659, 0.1673, 0.5675], ["Si", 0.3342, 0.4999, 0.5675], ["Si", 0.501, 0.8332, 0.5676], ["Si", 0.4994, 0.3328, 0.5676], ["Si", 0.6664, 0.6666, 0.5684], ["Si", 0.8332, 0.0005, 0.5676], ["Si", 0.6658, 0.1662, 0.5671], ["Si", 0.8335, 0.4993, 0.568], ["Si", 0.9982, 0.8332, 0.5682], ["Si", 0.9998, 0.3334, 0.5683], ["C", 0.1667, 0.5, 0.5534], ["C", 0.3333, 0.8333, 0.5534], ["C", 0.1667, 1.0, 0.5534], ["C", 0.3333, 0.3333, 0.5534], ["C", 0.5, 0.6667, 0.5534], ["C", 0.5, 0.1667, 0.5534], ["C", 0.6667, 0.5, 0.5534], ["C", 0.8333, 0.8333, 0.5534], ["C", 0.6667, 1.0, 0.5534], ["C", 0.8333, 0.3333, 0.5534], ["C", 0.0, 0.6667, 0.5534], ["C", 0.0, 0.1667, 0.5534], ["Si", 0.1667, 0.5, 0.5102], ["Si", 0.3333, 0.8333, 0.5102], ["Si", 0.1667, 1.0, 0.5102], ["Si", 0.3333, 0.3333, 0.5102], ["Si", 0.5, 0.6667, 0.5102], ["Si", 0.5, 0.1667, 0.5102], ["Si", 0.6667, 0.5, 0.5102], ["Si", 0.8333, 0.8333, 0.5102], ["Si", 0.6667, 1.0, 0.5102], ["Si", 0.8333, 0.3333, 0.5102], ["Si", 0.0, 0.6667, 0.5102], ["Si", 0.0, 0.1667, 0.5102], ["C", 0.1667, 0.6667, 0.4959], ["C", 0.3333, 0.0, 0.4959], ["C", 0.1667, 0.1667, 0.4959], ["C", 0.3333, 0.5, 0.4959], ["C", 0.5, 0.8333, 0.4959], ["C", 0.5, 0.3333, 0.4959], ["C", 0.6667, 0.6667, 0.4959], ["C", 0.8333, 0.0, 0.4959], ["C", 0.6667, 0.1667, 0.4959], ["C", 0.8333, 0.5, 0.4959], ["C", 0.0, 0.8333, 0.4959], ["C", 0.0, 0.3333, 0.4959], ["Si", 0.1667, 0.6667, 0.4528], ["Si", 0.3333, 0.0, 0.4528], ["Si", 0.1667, 0.1667, 0.4528], ["Si", 0.3333, 0.5, 0.4528], ["Si", 0.5, 0.8333, 0.4528], ["Si", 0.5, 0.3333, 0.4528], ["Si", 0.6667, 0.6667, 0.4528], ["Si", 0.8333, 0.0, 0.4528], ["Si", 0.6667, 0.1667, 0.4528], ["Si", 0.8333, 0.5, 0.4528], ["Si", 0.0, 0.8333, 0.4528], ["Si", 0.0, 0.3333, 0.4528], ["C", 1.0, 0.5, 0.4386], ["C", 0.1667, 0.8333, 0.4386], ["C", 0.0, 0.0, 0.4386], ["C", 0.1667, 0.3333, 0.4386], ["C", 0.3333, 0.6667, 0.4386], ["C", 0.3333, 0.1667, 0.4386], ["C", 0.5, 0.5, 0.4386], ["C", 0.6667, 0.8333, 0.4386], ["C", 0.5, 1.0, 0.4386], ["C", 0.6667, 0.3333, 0.4386], ["C", 0.8333, 0.6667, 0.4386], ["C", 0.8333, 0.1667, 0.4386], ["Si", 1.0, 0.5, 0.3954], ["Si", 0.1667, 0.8333, 0.3954], ["Si", 0.0, 0.0, 0.3954], ["Si", 0.1667, 0.3333, 0.3954], ["Si", 0.3333, 0.6667, 0.3954], ["Si", 0.3333, 0.1667, 0.3954], ["Si", 0.5, 0.5, 0.3954], ["Si", 0.6667, 0.8333, 0.3954], ["Si", 0.5, 1.0, 0.3954], ["Si", 0.6667, 0.3333, 0.3954], ["Si", 0.8333, 0.6667, 0.3954], ["Si", 0.8333, 0.1667, 0.3954], ["C", 0.1667, 0.6667, 0.381], ["C", 0.3333, 0.0, 0.381], ["C", 0.1667, 0.1667, 0.381], ["C", 0.3333, 0.5, 0.381], ["C", 0.5, 0.8333, 0.381], ["C", 0.5, 0.3333, 0.381], ["C", 0.6667, 0.6667, 0.381], ["C", 0.8333, 0.0, 0.381], ["C", 0.6667, 0.1667, 0.381], ["C", 0.8333, 0.5, 0.381], ["C", 0.0, 0.8333, 0.381], ["C", 0.0, 0.3333, 0.381], ["H", 0.1667, 0.6667, 0.3566], ["H", 0.3333, 0.0, 0.3566], ["H", 0.1667, 0.1667, 0.3566], ["H", 0.3333, 0.5, 0.3566], ["H", 0.5, 0.8333, 0.3566], ["H", 0.5, 0.3333, 0.3566], ["H", 0.6667, 0.6667, 0.3566], ["H", 0.8333, 0.0, 0.3566], ["H", 0.6667, 0.1667, 0.3566], ["H", 0.8333, 0.5, 0.3566], ["H", 0.0, 0.8333, 0.3566], ["H", 0.0, 0.3333, 0.3566], ["Si", 0.0048, 0.4989, 0.9993], ["Si", 0.1673, 0.8361, 0.0007], ["Si", 0.0075, 0.0022, 0.0009], ["Si", 0.1689, 0.3337, 0.0001], ["Si", 0.3359, 0.6783, 0.9996], ["Si", 0.3354, 0.1739, 0.0005], ["Si", 0.5026, 0.513, 0.9984], ["Si", 0.6706, 0.8419, 0.9999], ["Si", 0.5047, 0.0164, 0.0003], ["Si", 0.67, 0.3429, 0.9987], ["Si", 0.8367, 0.6701, 0.9993], ["Si", 0.841, 0.1695, 0.9996], ["C", 0.1676, 0.6692, 0.0141], ["C", 0.3342, 0.0055, 0.0145], ["C", 0.17, 0.1703, 0.0153], ["C", 0.334, 0.5067, 0.013], ["C", 0.5037, 0.8437, 0.0139], ["C", 0.5028, 0.3422, 0.0134], ["C", 0.6703, 0.6733, 0.0136], ["C", 0.8384, 0.003, 0.014], ["C", 0.6749, 0.1766, 0.0136], ["C", 0.838, 0.5038, 0.0132], ["C", 0.001, 0.8343, 0.015], ["C", 0.0036, 0.3347, 0.0149], ["Si", 0.1667, 0.6667, 0.0574], ["Si", 0.3334, 0.0008, 0.0575], ["Si", 0.1672, 0.1673, 0.0579], ["Si", 0.3334, 0.5011, 0.0569], ["Si", 0.5006, 0.8353, 0.0572], ["Si", 0.5006, 0.3354, 0.057], ["Si", 0.6672, 0.6676, 0.057], ["Si", 0.834, 0.0003, 0.0574], ["Si", 0.6684, 0.1687, 0.0571], ["Si", 0.8341, 0.5003, 0.0569], ["Si", 0.9998, 0.8331, 0.0577], ["Si", 0.0004, 0.3334, 0.0576], ["C", 0.1667, 0.5, 0.0717], ["C", 0.3333, 0.8333, 0.0717], ["C", 0.1667, 1.0, 0.0717], ["C", 0.3333, 0.3333, 0.0717], ["C", 0.5, 0.6667, 0.0717], ["C", 0.5, 0.1667, 0.0717], ["C", 0.6667, 0.5, 0.0717], ["C", 0.8333, 0.8333, 0.0717], ["C", 0.6667, 1.0, 0.0717], ["C", 0.8333, 0.3333, 0.0717], ["C", 0.0, 0.6667, 0.0717], ["C", 0.0, 0.1667, 0.0717], ["Si", 0.1667, 0.5, 0.1149], ["Si", 0.3333, 0.8333, 0.1149], ["Si", 0.1667, 1.0, 0.1149], ["Si", 0.3333, 0.3333, 0.1149], ["Si", 0.5, 0.6667, 0.1149], ["Si", 0.5, 0.1667, 0.1149], ["Si", 0.6667, 0.5, 0.1149], ["Si", 0.8333, 0.8333, 0.1149], ["Si", 0.6667, 1.0, 0.1149], ["Si", 0.8333, 0.3333, 0.1149], ["Si", 0.0, 0.6667, 0.1149], ["Si", 0.0, 0.1667, 0.1149], ["C", 0.1667, 0.6667, 0.1293], ["C", 0.3333, 0.0, 0.1293], ["C", 0.1667, 0.1667, 0.1293], ["C", 0.3333, 0.5, 0.1293], ["C", 0.5, 0.8333, 0.1293], ["C", 0.5, 0.3333, 0.1293], ["C", 0.6667, 0.6667, 0.1293], ["C", 0.8333, 0.0, 0.1293], ["C", 0.6667, 0.1667, 0.1293], ["C", 0.8333, 0.5, 0.1293], ["C", 0.0, 0.8333, 0.1293], ["C", 0.0, 0.3333, 0.1293], ["Si", 0.1667, 0.6667, 0.1723], ["Si", 0.3333, 0.0, 0.1723], ["Si", 0.1667, 0.1667, 0.1723], ["Si", 0.3333, 0.5, 0.1723], ["Si", 0.5, 0.8333, 0.1723], ["Si", 0.5, 0.3333, 0.1723], ["Si", 0.6667, 0.6667, 0.1723], ["Si", 0.8333, 0.0, 0.1723], ["Si", 0.6667, 0.1667, 0.1723], ["Si", 0.8333, 0.5, 0.1723], ["Si", 0.0, 0.8333, 0.1723], ["Si", 0.0, 0.3333, 0.1723], ["C", 1.0, 0.5, 0.1865], ["C", 0.1667, 0.8333, 0.1865], ["C", 0.0, 0.0, 0.1865], ["C", 0.1667, 0.3333, 0.1865], ["C", 0.3333, 0.6667, 0.1865], ["C", 0.3333, 0.1667, 0.1865], ["C", 0.5, 0.5, 0.1865], ["C", 0.6667, 0.8333, 0.1865], ["C", 0.5, 1.0, 0.1865], ["C", 0.6667, 0.3333, 0.1865], ["C", 0.8333, 0.6667, 0.1865], ["C", 0.8333, 0.1667, 0.1865], ["Si", 1.0, 0.5, 0.2297], ["Si", 0.1667, 0.8333, 0.2297], ["Si", 0.0, 0.0, 0.2297], ["Si", 0.1667, 0.3333, 0.2297], ["Si", 0.3333, 0.6667, 0.2297], ["Si", 0.3333, 0.1667, 0.2297], ["Si", 0.5, 0.5, 0.2297], ["Si", 0.6667, 0.8333, 0.2297], ["Si", 0.5, 1.0, 0.2297], ["Si", 0.6667, 0.3333, 0.2297], ["Si", 0.8333, 0.6667, 0.2297], ["Si", 0.8333, 0.1667, 0.2297], ["C", 0.1667, 0.6667, 0.2441], ["C", 0.3333, 0.0, 0.2441], ["C", 0.1667, 0.1667, 0.2441], ["C", 0.3333, 0.5, 0.2441], ["C", 0.5, 0.8333, 0.2441], ["C", 0.5, 0.3333, 0.2441], ["C", 0.6667, 0.6667, 0.2441], ["C", 0.8333, 0.0, 0.2441], ["C", 0.6667, 0.1667, 0.2441], ["C", 0.8333, 0.5, 0.2441], ["C", 0.0, 0.8333, 0.2441], ["C", 0.0, 0.3333, 0.2441], ["H", 0.1667, 0.6667, 0.2685], ["H", 0.3333, 0.0, 0.2685], ["H", 0.1667, 0.1667, 0.2685], ["H", 0.3333, 0.5, 0.2685], ["H", 0.5, 0.8333, 0.2685], ["H", 0.5, 0.3333, 0.2685], ["H", 0.6667, 0.6667, 0.2685], ["H", 0.8333, 0.0, 0.2685], ["H", 0.6667, 0.1667, 0.2685], ["H", 0.8333, 0.5, 0.2685], ["H", 0.0, 0.8333, 0.2685], ["H", 0.0, 0.3333, 0.2685], ["Be", 0.7193, 0.3765, 0.7368], ["Be", 0.7805, 0.0068, 0.942], ["O", 0.0584, 0.2772, 0.736], ["Be", 0.0078, 0.7059, 0.9018], ["O", 0.5901, 0.093, 0.7126], ["O", 0.301, 0.1877, 0.6623], ["O", 0.3354, 0.1837, 0.9626], ["O", 0.6661, 0.0257, 0.9212], ["Be", 0.5386, 0.1248, 0.7465], ["O", 0.5366, 0.2774, 0.7452], ["Be", 0.6891, 0.2103, 0.8572], ["Be", 0.0206, 0.9945, 0.902], ["Be", 0.5564, 0.9417, 0.7782], ["O", 0.152, 0.3037, 0.9627], ["O", 0.7707, 0.7341, 0.7728], ["O", 0.2419, 0.6959, 0.7592], ["O", 0.6509, 0.9015, 0.866], ["O", 0.1752, 0.8182, 0.8314], ["O", 0.8143, 0.1865, 0.8749], ["O", 0.2506, 0.6041, 0.8165], ["Be", 0.2559, 0.7832, 0.9418], ["Be", 0.992, 0.6582, 0.6781], ["Be", 0.5146, 0.9193, 0.8526], ["Be", 0.38, 0.4548, 0.8586], ["O", 0.4683, 0.8536, 0.8178], ["O", 0.6546, 0.3548, 0.9611], ["O", 0.6102, 0.8408, 0.7632], ["O", 0.4509, 0.3553, 0.8645], ["Be", 0.1883, 0.5185, 0.676], ["Be", 0.967, 0.3651, 0.7469], ["O", 0.1474, 0.8882, 0.7581], ["Be", 0.9641, 0.1079, 0.7323], ["Be", 0.3727, 0.277, 0.8284], ["O", 0.0314, 0.5252, 0.6642], ["Be", 0.1882, 0.5612, 0.7805], ["O", 0.6751, 0.1196, 0.768], ["Be", 0.4179, 0.8141, 0.6799], ["Be", 0.1513, 0.0716, 0.6783], ["Be", 0.4112, 0.658, 0.8838], ["Be", 0.1765, 0.3198, 0.9097], ["O", 0.3071, 0.8234, 0.7052], ["Si", 0.5959, 0.6842, 0.7687], ["Be", 0.8216, 0.8464, 0.7448], ["Be", 0.8987, 0.5073, 0.7883], ["Si", 0.5587, 0.3504, 0.8897], ["O", 0.8204, 0.619, 0.6635], ["O", 0.2648, 0.9541, 0.8809], ["Be", 0.8455, 0.4962, 0.8822], ["Be", 0.4789, 0.9216, 0.7223], ["Be", 0.2582, 0.6811, 0.7258], ["Be", 0.383, 0.446, 0.7956], ["Be", 0.181, 0.4429, 0.8295], ["Be", 0.277, 0.8119, 0.8931], ["O", 0.5101, 0.0636, 0.964], ["O", 0.8295, 0.3213, 0.7285], ["O", 0.9622, 0.637, 0.868], ["O", 0.2941, 0.1108, 0.8291], ["Be", 0.0132, 0.6852, 0.8357], ["O", 0.6625, 0.8541, 0.9622], ["O", 0.4862, 0.202, 0.9111], ["Be", 0.427, 0.0515, 0.8913], ["Be", 0.0112, 0.8381, 0.9489], ["O", 0.2187, 0.529, 0.7124], ["O", 0.351, 0.7621, 0.8686], ["O", 0.1561, 0.826, 0.9634], ["Si", 0.2327, 0.404, 0.7336], ["O", 0.0111, 0.4613, 0.7759], ["O", 0.9161, 0.6353, 0.8076], ["O", 0.501, 0.618, 0.7992], ["O", 0.0001, 0.039, 0.6633], ["O", 0.1479, 0.6836, 0.9144], ["O", 0.7678, 0.2428, 0.8247], ["Be", 0.2669, 0.8509, 0.7616], ["O", 0.7396, 0.3938, 0.7779], ["Be", 0.0655, 0.9535, 0.7723], ["O", 0.7076, 0.8665, 0.6632], ["O", 0.1999, 0.3742, 0.6628], ["O", 0.9989, 0.9191, 0.8037], ["O", 0.6487, 0.3052, 0.6623], ["O", 0.9803, 0.9808, 0.7457], ["Be", 0.5166, 0.4173, 0.7291], ["O", 0.3279, 0.6673, 0.6604], ["O", 0.5055, 0.4692, 0.6634], ["O", 0.7565, 0.7688, 0.7142], ["Be", 0.6481, 0.7643, 0.8524], ["O", 0.7882, 0.7971, 0.8351], ["O", 0.3337, 0.3534, 0.7142], ["O", 0.6859, 0.4805, 0.7117], ["O", 0.1736, 0.987, 0.7026], ["O", 0.8661, 0.9971, 0.9086], ["O", 0.826, 0.0619, 0.7139], ["Be", 0.4334, 0.6832, 0.8202], ["O", 0.3836, 0.9044, 0.9198], ["Be", 0.8556, 0.743, 0.8032], ["O", 0.269, 0.4495, 0.8853], ["O", 0.4623, 0.3524, 0.7984], ["Be", 0.4962, 0.7154, 0.9482], ["Be", 0.0104, 0.317, 0.9492], ["Be", 0.6547, 0.8083, 0.6975], ["Be", 0.7468, 0.1475, 0.7283], ["Be", 0.2225, 0.8869, 0.6896], ["O", 0.7914, 0.1468, 0.6619], ["Si", 0.7522, 0.0305, 0.89], ["O", 0.0447, 0.3846, 0.8488], ["O", 0.8469, 0.6706, 0.9617], ["Si", 0.2019, 0.9708, 0.8487], ["O", 0.2891, 0.385, 0.8274], ["O", 0.4882, 0.6344, 0.8543], ["O", 0.0338, 0.9976, 0.9638], ["Be", 0.0286, 0.5226, 0.9272], ["Be", 0.2929, 0.7606, 0.833], ["O", 0.4955, 0.671, 0.9146], ["O", 0.531, 0.5482, 0.7462], ["O", 0.0481, 0.9701, 0.8605], ["Si", 0.9352, 0.9624, 0.8331], ["O", 0.8648, 0.1643, 0.9621], ["Be", 0.1712, 0.1556, 0.9485], ["Be", 0.339, 0.3518, 0.6774], ["Be", 0.5252, 0.9914, 0.9351], ["O", 0.4327, 0.9575, 0.7564], ["O", 0.0072, 0.8444, 0.9142], ["O", 0.9746, 0.7107, 0.711], ["O", 0.2672, 0.4552, 0.7688], ["O", 0.3493, 0.7097, 0.9621], ["Be", 0.8345, 0.0372, 0.6784], ["Be", 0.8056, 0.6562, 0.7077], ["Be", 0.7587, 0.5111, 0.9398], ["O", 0.1482, 0.1644, 0.9137], ["O", 0.494, 0.9865, 0.6611], ["Be", 0.5725, 0.3486, 0.7785], ["O", 0.8821, 0.524, 0.9173], ["Be", 0.5372, 0.5616, 0.9271], ["O", 0.504, 0.5538, 0.9619], ["Be", 0.0702, 0.8704, 0.7263], ["Be", 0.6591, 0.4526, 0.6766], ["Be", 0.737, 0.2454, 0.7917], ["O", 0.521, 0.8164, 0.7052], ["Be", 0.1057, 0.4186, 0.8805], ["O", 0.9202, 0.0998, 0.831], ["Be", 0.8969, 0.2297, 0.8417], ["Be", 0.4915, 0.2064, 0.9481], ["O", 0.6188, 0.4877, 0.9142], ["O", 0.1355, 0.8043, 0.6609], ["Be", 0.628, 0.136, 0.6773], ["O", 0.5349, 0.0676, 0.8649], ["O", 0.051, 0.3749, 0.9145], ["O", 0.6999, 0.3626, 0.8724], ["O", 0.0149, 0.4703, 0.9626]]}, "structure_after_r2scan": {"lattice_angstrom": [[9.228, 5.328, 0.0], [-9.228, 5.328, 0.0], [0.0, 0.0, 43.839]], "sites_fractional": [["Si", 0.0025, 0.5008, 0.6265], ["Si", 0.1594, 0.8269, 0.6241], ["Si", 0.9967, 0.0054, 0.6255], ["Si", 0.1688, 0.3369, 0.6254], ["Si", 0.3331, 0.6655, 0.6231], ["Si", 0.3275, 0.1689, 0.6251], ["Si", 0.5004, 0.4954, 0.6259], ["Si", 0.6722, 0.8365, 0.6265], ["Si", 0.4946, 0.9938, 0.6239], ["Si", 0.6615, 0.3241, 0.6245], ["Si", 0.8285, 0.6573, 0.6261], ["Si", 0.8248, 0.1636, 0.625], ["C", 0.1655, 0.665, 0.6096], ["C", 0.3275, 0.9985, 0.612], ["C", 0.1635, 0.1681, 0.6103], ["C", 0.3356, 0.4995, 0.6104], ["C", 0.5017, 0.8311, 0.6108], ["C", 0.4979, 0.3299, 0.6105], ["C", 0.6657, 0.665, 0.6126], ["C", 0.8321, 0.0014, 0.6103], ["C", 0.6607, 0.1614, 0.6096], ["C", 0.8321, 0.4941, 0.6112], ["C", 0.9935, 0.8319, 0.6122], ["C", 0.9978, 0.3317, 0.6127], ["Si", 0.166, 0.666, 0.5673], ["Si", 0.3322, 0.0, 0.568], ["Si", 0.1659, 0.1671, 0.5676], ["Si", 0.3342, 0.4997, 0.5676], ["Si", 0.5009, 0.8329, 0.5677], ["Si", 0.4994, 0.3325, 0.5676], ["Si", 0.6663, 0.6664, 0.5684], ["Si", 0.8332, 0.0003, 0.5676], ["Si", 0.6657, 0.1659, 0.5672], ["Si", 0.8335, 0.4988, 0.568], ["Si", 0.9981, 0.833, 0.5682], ["Si", 0.9996, 0.3331, 0.5684], ["C", 0.1667, 0.5, 0.5534], ["C", 0.3333, 0.8333, 0.5534], ["C", 0.1667, 1.0, 0.5534], ["C", 0.3333, 0.3333, 0.5534], ["C", 0.5, 0.6667, 0.5534], ["C", 0.5, 0.1667, 0.5534], ["C", 0.6667, 0.5, 0.5534], ["C", 0.8333, 0.8333, 0.5534], ["C", 0.6667, 1.0, 0.5534], ["C", 0.8333, 0.3333, 0.5534], ["C", 0.0, 0.6667, 0.5534], ["C", 0.0, 0.1667, 0.5534], ["Si", 0.1667, 0.5, 0.5102], ["Si", 0.3333, 0.8333, 0.5102], ["Si", 0.1667, 1.0, 0.5102], ["Si", 0.3333, 0.3333, 0.5102], ["Si", 0.5, 0.6667, 0.5102], ["Si", 0.5, 0.1667, 0.5102], ["Si", 0.6667, 0.5, 0.5102], ["Si", 0.8333, 0.8333, 0.5102], ["Si", 0.6667, 1.0, 0.5102], ["Si", 0.8333, 0.3333, 0.5102], ["Si", 0.0, 0.6667, 0.5102], ["Si", 0.0, 0.1667, 0.5102], ["C", 0.1667, 0.6667, 0.4959], ["C", 0.3333, 0.0, 0.4959], ["C", 0.1667, 0.1667, 0.4959], ["C", 0.3333, 0.5, 0.4959], ["C", 0.5, 0.8333, 0.4959], ["C", 0.5, 0.3333, 0.4959], ["C", 0.6667, 0.6667, 0.4959], ["C", 0.8333, 0.0, 0.4959], ["C", 0.6667, 0.1667, 0.4959], ["C", 0.8333, 0.5, 0.4959], ["C", 0.0, 0.8333, 0.4959], ["C", 0.0, 0.3333, 0.4959], ["Si", 0.1667, 0.6667, 0.4528], ["Si", 0.3333, 0.0, 0.4528], ["Si", 0.1667, 0.1667, 0.4528], ["Si", 0.3333, 0.5, 0.4528], ["Si", 0.5, 0.8333, 0.4528], ["Si", 0.5, 0.3333, 0.4528], ["Si", 0.6667, 0.6667, 0.4528], ["Si", 0.8333, 0.0, 0.4528], ["Si", 0.6667, 0.1667, 0.4528], ["Si", 0.8333, 0.5, 0.4528], ["Si", 0.0, 0.8333, 0.4528], ["Si", 0.0, 0.3333, 0.4528], ["C", 1.0, 0.5, 0.4386], ["C", 0.1667, 0.8333, 0.4386], ["C", 0.0, 0.0, 0.4386], ["C", 0.1667, 0.3333, 0.4386], ["C", 0.3333, 0.6667, 0.4386], ["C", 0.3333, 0.1667, 0.4386], ["C", 0.5, 0.5, 0.4386], ["C", 0.6667, 0.8333, 0.4386], ["C", 0.5, 1.0, 0.4386], ["C", 0.6667, 0.3333, 0.4386], ["C", 0.8333, 0.6667, 0.4386], ["C", 0.8333, 0.1667, 0.4386], ["Si", 1.0, 0.5, 0.3954], ["Si", 0.1667, 0.8333, 0.3954], ["Si", 0.0, 0.0, 0.3954], ["Si", 0.1667, 0.3333, 0.3954], ["Si", 0.3333, 0.6667, 0.3954], ["Si", 0.3333, 0.1667, 0.3954], ["Si", 0.5, 0.5, 0.3954], ["Si", 0.6667, 0.8333, 0.3954], ["Si", 0.5, 1.0, 0.3954], ["Si", 0.6667, 0.3333, 0.3954], ["Si", 0.8333, 0.6667, 0.3954], ["Si", 0.8333, 0.1667, 0.3954], ["C", 0.1667, 0.6667, 0.381], ["C", 0.3333, 0.0, 0.381], ["C", 0.1667, 0.1667, 0.381], ["C", 0.3333, 0.5, 0.381], ["C", 0.5, 0.8333, 0.381], ["C", 0.5, 0.3333, 0.381], ["C", 0.6667, 0.6667, 0.381], ["C", 0.8333, 0.0, 0.381], ["C", 0.6667, 0.1667, 0.381], ["C", 0.8333, 0.5, 0.381], ["C", 0.0, 0.8333, 0.381], ["C", 0.0, 0.3333, 0.381], ["H", 0.1667, 0.6667, 0.3566], ["H", 0.3333, 0.0, 0.3566], ["H", 0.1667, 0.1667, 0.3566], ["H", 0.3333, 0.5, 0.3566], ["H", 0.5, 0.8333, 0.3566], ["H", 0.5, 0.3333, 0.3566], ["H", 0.6667, 0.6667, 0.3566], ["H", 0.8333, 0.0, 0.3566], ["H", 0.6667, 0.1667, 0.3566], ["H", 0.8333, 0.5, 0.3566], ["H", 0.0, 0.8333, 0.3566], ["H", 0.0, 0.3333, 0.3566], ["Si", 0.0035, 0.4955, 0.9995], ["Si", 0.1662, 0.8327, 0.0009], ["Si", 0.0057, 0.9985, 0.0011], ["Si", 0.1672, 0.33, 0.0002], ["Si", 0.3345, 0.6747, 0.9998], ["Si", 0.3341, 0.1705, 0.0006], ["Si", 0.5013, 0.5095, 0.9985], ["Si", 0.6688, 0.8385, 0.0001], ["Si", 0.5031, 0.0124, 0.0004], ["Si", 0.6682, 0.3395, 0.999], ["Si", 0.835, 0.6665, 0.9995], ["Si", 0.839, 0.1663, 0.9998], ["C", 0.1664, 0.6661, 0.0142], ["C", 0.333, 0.0023, 0.0146], ["C", 0.1687, 0.1673, 0.0154], ["C", 0.3327, 0.5034, 0.013], ["C", 0.5024, 0.8407, 0.014], ["C", 0.5014, 0.3394, 0.0135], ["C", 0.6691, 0.6703, 0.0137], ["C", 0.8371, 0.0001, 0.0142], ["C", 0.6732, 0.1735, 0.0137], ["C", 0.8368, 0.5006, 0.0133], ["C", 0.9999, 0.8311, 0.0152], ["C", 0.0023, 0.3317, 0.015], ["Si", 0.1664, 0.666, 0.0573], ["Si", 0.3329, 0.0002, 0.0575], ["Si", 0.167, 0.1667, 0.0579], ["Si", 0.3329, 0.5004, 0.0568], ["Si", 0.5003, 0.8348, 0.0572], ["Si", 0.5002, 0.3348, 0.0569], ["Si", 0.6672, 0.6672, 0.057], ["Si", 0.8339, 0.9997, 0.0574], ["Si", 0.6684, 0.1683, 0.0571], ["Si", 0.8339, 0.4997, 0.0569], ["Si", 0.9995, 0.8325, 0.0577], ["Si", 0.0002, 0.3328, 0.0576], ["C", 0.1667, 0.5, 0.0717], ["C", 0.3333, 0.8333, 0.0717], ["C", 0.1667, 1.0, 0.0717], ["C", 0.3333, 0.3333, 0.0717], ["C", 0.5, 0.6667, 0.0717], ["C", 0.5, 0.1667, 0.0717], ["C", 0.6667, 0.5, 0.0717], ["C", 0.8333, 0.8333, 0.0717], ["C", 0.6667, 1.0, 0.0717], ["C", 0.8333, 0.3333, 0.0717], ["C", 0.0, 0.6667, 0.0717], ["C", 0.0, 0.1667, 0.0717], ["Si", 0.1667, 0.5, 0.1149], ["Si", 0.3333, 0.8333, 0.1149], ["Si", 0.1667, 1.0, 0.1149], ["Si", 0.3333, 0.3333, 0.1149], ["Si", 0.5, 0.6667, 0.1149], ["Si", 0.5, 0.1667, 0.1149], ["Si", 0.6667, 0.5, 0.1149], ["Si", 0.8333, 0.8333, 0.1149], ["Si", 0.6667, 1.0, 0.1149], ["Si", 0.8333, 0.3333, 0.1149], ["Si", 0.0, 0.6667, 0.1149], ["Si", 0.0, 0.1667, 0.1149], ["C", 0.1667, 0.6667, 0.1293], ["C", 0.3333, 0.0, 0.1293], ["C", 0.1667, 0.1667, 0.1293], ["C", 0.3333, 0.5, 0.1293], ["C", 0.5, 0.8333, 0.1293], ["C", 0.5, 0.3333, 0.1293], ["C", 0.6667, 0.6667, 0.1293], ["C", 0.8333, 0.0, 0.1293], ["C", 0.6667, 0.1667, 0.1293], ["C", 0.8333, 0.5, 0.1293], ["C", 0.0, 0.8333, 0.1293], ["C", 0.0, 0.3333, 0.1293], ["Si", 0.1667, 0.6667, 0.1723], ["Si", 0.3333, 0.0, 0.1723], ["Si", 0.1667, 0.1667, 0.1723], ["Si", 0.3333, 0.5, 0.1723], ["Si", 0.5, 0.8333, 0.1723], ["Si", 0.5, 0.3333, 0.1723], ["Si", 0.6667, 0.6667, 0.1723], ["Si", 0.8333, 0.0, 0.1723], ["Si", 0.6667, 0.1667, 0.1723], ["Si", 0.8333, 0.5, 0.1723], ["Si", 0.0, 0.8333, 0.1723], ["Si", 0.0, 0.3333, 0.1723], ["C", 1.0, 0.5, 0.1865], ["C", 0.1667, 0.8333, 0.1865], ["C", 0.0, 0.0, 0.1865], ["C", 0.1667, 0.3333, 0.1865], ["C", 0.3333, 0.6667, 0.1865], ["C", 0.3333, 0.1667, 0.1865], ["C", 0.5, 0.5, 0.1865], ["C", 0.6667, 0.8333, 0.1865], ["C", 0.5, 1.0, 0.1865], ["C", 0.6667, 0.3333, 0.1865], ["C", 0.8333, 0.6667, 0.1865], ["C", 0.8333, 0.1667, 0.1865], ["Si", 1.0, 0.5, 0.2297], ["Si", 0.1667, 0.8333, 0.2297], ["Si", 0.0, 0.0, 0.2297], ["Si", 0.1667, 0.3333, 0.2297], ["Si", 0.3333, 0.6667, 0.2297], ["Si", 0.3333, 0.1667, 0.2297], ["Si", 0.5, 0.5, 0.2297], ["Si", 0.6667, 0.8333, 0.2297], ["Si", 0.5, 1.0, 0.2297], ["Si", 0.6667, 0.3333, 0.2297], ["Si", 0.8333, 0.6667, 0.2297], ["Si", 0.8333, 0.1667, 0.2297], ["C", 0.1667, 0.6667, 0.2441], ["C", 0.3333, 0.0, 0.2441], ["C", 0.1667, 0.1667, 0.2441], ["C", 0.3333, 0.5, 0.2441], ["C", 0.5, 0.8333, 0.2441], ["C", 0.5, 0.3333, 0.2441], ["C", 0.6667, 0.6667, 0.2441], ["C", 0.8333, 0.0, 0.2441], ["C", 0.6667, 0.1667, 0.2441], ["C", 0.8333, 0.5, 0.2441], ["C", 0.0, 0.8333, 0.2441], ["C", 0.0, 0.3333, 0.2441], ["H", 0.1667, 0.6667, 0.2685], ["H", 0.3333, 0.0, 0.2685], ["H", 0.1667, 0.1667, 0.2685], ["H", 0.3333, 0.5, 0.2685], ["H", 0.5, 0.8333, 0.2685], ["H", 0.5, 0.3333, 0.2685], ["H", 0.6667, 0.6667, 0.2685], ["H", 0.8333, 0.0, 0.2685], ["H", 0.6667, 0.1667, 0.2685], ["H", 0.8333, 0.5, 0.2685], ["H", 0.0, 0.8333, 0.2685], ["H", 0.0, 0.3333, 0.2685], ["Be", 0.7228, 0.3724, 0.7369], ["Be", 0.7762, 0.0016, 0.9425], ["O", 0.0591, 0.2714, 0.736], ["Be", 0.0051, 0.6979, 0.9024], ["O", 0.5924, 0.0905, 0.7121], ["O", 0.3016, 0.1851, 0.6623], ["O", 0.3336, 0.1792, 0.9628], ["O", 0.6633, 0.0207, 0.9212], ["Be", 0.5399, 0.12, 0.7455], ["O", 0.5363, 0.2694, 0.7449], ["Be", 0.6865, 0.2016, 0.8571], ["Be", 0.0155, 0.9832, 0.9028], ["Be", 0.572, 0.9411, 0.7748], ["O", 0.1481, 0.2962, 0.9629], ["O", 0.7728, 0.7194, 0.773], ["O", 0.2431, 0.6916, 0.7594], ["O", 0.6451, 0.889, 0.8671], ["O", 0.1736, 0.8098, 0.8321], ["O", 0.8111, 0.1752, 0.8746], ["O", 0.247, 0.5952, 0.8167], ["Be", 0.2531, 0.7762, 0.9422], ["Be", 0.9898, 0.6563, 0.6782], ["Be", 0.5132, 0.913, 0.8523], ["Be", 0.3742, 0.4439, 0.8594], ["O", 0.4653, 0.8427, 0.8187], ["O", 0.6519, 0.3505, 0.9613], ["O", 0.632, 0.8381, 0.763], ["O", 0.4487, 0.3459, 0.8643], ["Be", 0.1864, 0.5139, 0.6761], ["Be", 0.9689, 0.3601, 0.7465], ["O", 0.1518, 0.8875, 0.7583], ["Be", 0.9647, 0.1021, 0.7327], ["Be", 0.3707, 0.2683, 0.8285], ["O", 0.0305, 0.5229, 0.6642], ["Be", 0.188, 0.5554, 0.7807], ["O", 0.6835, 0.1146, 0.7669], ["Be", 0.4166, 0.8093, 0.6798], ["Be", 0.1521, 0.0706, 0.6786], ["Be", 0.4258, 0.6714, 0.8834], ["Be", 0.17, 0.3033, 0.9094], ["O", 0.3057, 0.82, 0.7053], ["Si", 0.6002, 0.6723, 0.7694], ["Be", 0.809, 0.8469, 0.7467], ["Be", 0.8986, 0.4979, 0.7887], ["Si", 0.5561, 0.3426, 0.8897], ["O", 0.8207, 0.6159, 0.6632], ["O", 0.2616, 0.9468, 0.8814], ["Be", 0.8426, 0.4877, 0.8828], ["Be", 0.4776, 0.9186, 0.7212], ["Be", 0.2576, 0.6765, 0.7259], ["Be", 0.3821, 0.4384, 0.7955], ["Be", 0.1775, 0.4336, 0.8294], ["Be", 0.2734, 0.8039, 0.8934], ["O", 0.5082, 0.0588, 0.9642], ["O", 0.8323, 0.3182, 0.728], ["O", 0.9594, 0.6287, 0.8687], ["O", 0.2896, 0.1021, 0.8294], ["Be", 0.013, 0.6757, 0.8365], ["O", 0.6597, 0.8502, 0.9624], ["O", 0.484, 0.1948, 0.9112], ["Be", 0.4244, 0.044, 0.8913], ["Be", 0.0074, 0.8299, 0.9494], ["O", 0.2176, 0.5241, 0.7125], ["O", 0.3488, 0.7556, 0.8692], ["O", 0.1538, 0.82, 0.9635], ["Si", 0.2327, 0.3987, 0.7334], ["O", 0.011, 0.4536, 0.7758], ["O", 0.9162, 0.6237, 0.8084], ["O", 0.4995, 0.6121, 0.799], ["O", 0.0008, 0.0362, 0.6633], ["O", 0.1444, 0.676, 0.9149], ["O", 0.7643, 0.2326, 0.8243], ["Be", 0.2702, 0.8476, 0.7621], ["O", 0.7393, 0.3862, 0.7776], ["Be", 0.0648, 0.9474, 0.7729], ["O", 0.707, 0.8626, 0.6634], ["O", 0.1985, 0.371, 0.6628], ["O", 0.9971, 0.9068, 0.8041], ["O", 0.6505, 0.3048, 0.6623], ["O", 0.9754, 0.9744, 0.7471], ["Be", 0.5168, 0.4088, 0.7289], ["O", 0.327, 0.6639, 0.6606], ["O", 0.5043, 0.4692, 0.6634], ["O", 0.7533, 0.7644, 0.7153], ["Be", 0.6454, 0.754, 0.8524], ["O", 0.7846, 0.7867, 0.8352], ["O", 0.3337, 0.3489, 0.7139], ["O", 0.689, 0.4773, 0.7122], ["O", 0.1727, 0.9848, 0.7029], ["O", 0.8618, 0.9878, 0.9092], ["O", 0.8277, 0.0579, 0.7138], ["Be", 0.4301, 0.6749, 0.8203], ["O", 0.3812, 0.8968, 0.9201], ["Be", 0.8576, 0.7319, 0.8033], ["O", 0.2594, 0.4255, 0.8855], ["O", 0.4608, 0.3434, 0.7984], ["Be", 0.4942, 0.7101, 0.9485], ["Be", 0.0084, 0.3104, 0.9495], ["Be", 0.6535, 0.8028, 0.6975], ["Be", 0.7501, 0.1448, 0.7278], ["Be", 0.2213, 0.8844, 0.6898], ["O", 0.7911, 0.1432, 0.6619], ["Si", 0.7488, 0.0208, 0.8904], ["O", 0.0412, 0.3734, 0.8487], ["O", 0.8449, 0.6651, 0.962], ["Si", 0.198, 0.9622, 0.8491], ["O", 0.2875, 0.3779, 0.8272], ["O", 0.4847, 0.6249, 0.8547], ["O", 0.032, 0.991, 0.9642], ["Be", 0.0248, 0.5142, 0.9275], ["Be", 0.292, 0.7533, 0.8332], ["O", 0.494, 0.6666, 0.9147], ["O", 0.5307, 0.5358, 0.7472], ["O", 0.0439, 0.9599, 0.8608], ["Si", 0.9318, 0.9512, 0.8331], ["O", 0.8616, 0.1592, 0.9623], ["Be", 0.1676, 0.1464, 0.9491], ["Be", 0.3402, 0.3508, 0.6771], ["Be", 0.5224, 0.9864, 0.9354], ["O", 0.439, 0.9513, 0.7558], ["O", 0.002, 0.834, 0.9147], ["O", 0.9742, 0.7083, 0.7114], ["O", 0.2676, 0.4495, 0.7686], ["O", 0.3479, 0.7053, 0.9623], ["Be", 0.8347, 0.0338, 0.6783], ["Be", 0.8057, 0.6545, 0.7105], ["Be", 0.7562, 0.5046, 0.9404], ["O", 0.1429, 0.1498, 0.9142], ["O", 0.4936, 0.9835, 0.6612], ["Be", 0.5715, 0.3415, 0.7784], ["O", 0.8778, 0.5146, 0.9178], ["Be", 0.5344, 0.5558, 0.927], ["O", 0.5026, 0.5495, 0.9619], ["Be", 0.0701, 0.868, 0.7269], ["Be", 0.6673, 0.4541, 0.6768], ["Be", 0.738, 0.2379, 0.7913], ["O", 0.5195, 0.8116, 0.7055], ["Be", 0.1014, 0.4034, 0.8806], ["O", 0.9173, 0.0891, 0.8304], ["Be", 0.8938, 0.2184, 0.8415], ["Be", 0.4892, 0.2016, 0.9482], ["O", 0.6144, 0.4804, 0.9139], ["O", 0.1342, 0.803, 0.661], ["Be", 0.63, 0.1332, 0.6768], ["O", 0.5325, 0.0601, 0.8649], ["O", 0.0453, 0.3645, 0.9147], ["O", 0.698, 0.3544, 0.8726], ["O", 0.0134, 0.4648, 0.9628]]}, "definitions": "The barrier for holes is the channel's valence edge less the insulator's, and that for electrons is the insulator's conduction edge less the channel's. By our own rule, the glass's valence edge passes over one filled level for every 20 anions, which in oxides usually puts it 0.2 to 0.7 eV under the highest, and with nitrogen can put it further. Its conduction edge passes over up to as many empty levels that are spread over fewer than ten atoms.", "run_times": ["r²SCAN and HSE06 on the channel's crystal (8 atoms): 8 s on 16 vCPUs (Intel Xeon).", "melt, quench and vibrations of the glass with PET-MAD, 6 runs (145 atoms): 2,583 to 5,007 s each on 4 vCPUs (AMD EPYC).", "r²SCAN relaxation of the glass in the DFT code, 6 runs (145 atoms): 66 to 202 s each on 16 vCPUs (AMD EPYC).", "levels of the glass in the DFT code, once with HSE06 and twice with dielectric-dependent PBE0, 6 runs (145 atoms): 202 to 421 s each on 16 vCPUs (AMD EPYC, Intel Xeon).", "melt and quench of the insulator on the channel with PET-MAD, 10 runs (316 atoms): 1,033 to 3,113 s each on 16 vCPUs (AMD EPYC, Intel Xeon).", "r²SCAN relaxation of the stack in the DFT code, 10 runs (412 atoms): 125 to 394 s each on 16 vCPUs (AMD EPYC, Intel Xeon)."]}